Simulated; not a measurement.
{"formula": "MgPdP", "space_group": "P2_1/m", "property": "optical response and colour of a metal", "method": {"name": "r²SCAN", "program": "dft", "known_error": "In our tests on 21 metals, its reflectance near 633 nm missed the measured one by 4 percentage points in the median, but by 19 to 28 in copper, TiN and AuAl₂, and in an earlier test by 38 in VN."}, "notes": ["The spectrum is that of independent particles, without local fields or spin–orbit coupling. The free electrons' damping isn't calculated, but taken as 0.1 eV. The transitions between bands are smeared by 0.1 eV, and their lifetimes, which would smooth peaks and dips, are left out.", "A reflectance is a flat surface's at normal incidence, and the colour is that of its mirror reflection in daylight. They and ε are means over polarisations. The film is free-standing and has that mean ε, and the sunlight is AM1.5G. The sphere is far smaller than the wavelength, and a value for a range is a mean over photon energy. The dip is the lowest clear local minimum from 390 to 750 nm, and its place is only rough.", "The lowest plasmon is taken as the first energy at which ε₁ rises through zero with an ε₂ under 2, or under 5 if that zero is sharp. The strongest peak of energy loss can lie far higher. Over 8 eV ε₁ often grazes zero, so the plasmon can be many eV wide, and another zero could have counted. Its energy hasn't been tested against measurement."], "caution": "The crystal's structure or ground state is in some doubt; see the notes after the results.", "structure": {"cell": {"a": 6.404, "b": 3.844, "c": 11.458, "beta": 90.58}, "sites": [["Mg", "2e", 0.019, 0.25, 0.2858], ["Mg", "2e", 0.5294, 0.25, 0.3799], ["Mg", "2e", 0.6525, 0.25, 0.0851], ["Pd", "2e", 0.0278, 0.25, 0.9095], ["Pd", "2e", 0.1614, 0.25, 0.5434], ["Pd", "2e", 0.6596, 0.25, 0.7798], ["P", "2e", 0.2473, 0.25, 0.0834], ["P", "2e", 0.2788, 0.25, 0.7494], ["P", "2e", 0.7734, 0.25, 0.5798]], "relaxed_in": "r²SCAN", "starting_structure": "a calculated one from the Alexandria database"}, "values": {"unscreened_plasma_energy_of_free_electrons_eV": 3.24, "least_unscreened_plasma_energy_over_polarisations_eV": 2.37, "polarisation_of_plasmon_and_onset": "in the direction in which the crystal conducts best", "lowest_plasmon_eV": 17.69, "interband_onset_eV": null, "reflectance_percent": {"450 nm": 38, "550 nm": 29, "633 nm": 28, "650 nm": 30}, "permittivity_at_633_nm": {"ε1": 3.1, "ε2": 6.5}, "dip_in_reflectance": {"wavelength_nm": 600, "reflectance_percent": 27}, "interband_ε2": {"0.5 eV": 52, "0.75 eV": 30, "1 eV": 19, "1.25 eV": 19, "1.5 eV": 12, "2 eV": 6.3, "3 eV": 11, "5 eV": 8.4}, "colour_CIELAB": {"L*": 62, "a*": 0, "b*": -10, "C*": 10}, "sunlight_absorbed_by_an_opaque_piece_percent": 52, "daylight_through_a_10_nm_film_percent": 50, "width_of_hyperbolic_range_eV": 0.0, "absorption_of_a_small_sphere_in_water_um2_per_um3": {"400 to 700 nm": 14, "700 to 1350 nm": 11}, "mean_interband_ε2_from_800_to_2500_nm": 24}, "ground_state": {"method": "r²SCAN", "program": "dft", "energy_above_hull_meV_per_atom": 53, "magnetic_order": "none"}, "notes_on_the_results": {"notes": ["The free electrons' plasma energy is 3.24 eV (4.4 along b, 2.5 at 37° from c and 2.4 at 36° from a). The plasmon is given for light polarised in the direction in which the crystal conducts best. That polarisation's ε₁ first rises through zero at 1.88 eV, but with an ε₂ of 4.1 that is too damped to count as a plasmon. With such a loss a zero counts only if its width is under a fifth of its energy, and this one's width is 0.50 eV. The lowest zero that is sharp, or has little loss, is the plasmon at 17.69 eV.", "Up to 8 eV, the mean ε₂ of the transitions between bands has a local peak of 12 at 3.5 eV. For light polarised in the direction in which the crystal conducts best, the ε₂ of the transitions between bands is already over 1 at 0.3 eV, the lowest energy that is looked at, so no onset is given. A clear window, in which it stays under 1 just above the plasmon, is looked for only where the plasmon lies under 5 eV.", "At 633 nm, by axis, ε is 1.4 + 3.7i along b, 3.1 + 8.3i at 23° from a and 4.8 + 7.5i at 24° from c. Depending on the polarisation, the reflectance runs from 20 to 35%, a contrast of 14 points by the unrounded values.", "Between 0.5 and 5 eV, a small sphere of it in water absorbs with its most prominent peak at 1.71 eV, where its cross-section for each volume is 25 μm² per μm³ and ε is −2.8 + 5.0i for the polarisation that absorbs most. By 5 eV that cross-section has risen further, to 52. The sphere's plasmon needs ε₁ near −3.5 and a small ε₂.", "From 3.68 eV to 5.48 eV, ε₁ is negative for one polarisation and positive for another, and that is the widest of several such stretches. But to count as hyperbolic it has to be larger in size than ε₂ in both, and no such range is 0.05 eV wide. Within that stretch it comes nearest at 4.80 eV, where ε is −0.94 + 8.3i at 6° from c and 1.3 + 8.8i nearly perpendicular to the bc plane.", "The remaining notes are on the crystal's structure and ground state.", "Another structure of this formula, one from Alexandria in space group P-62m, lies 7 meV per atom below the crystal."]}, "run_times": {"this_property": ["r²SCAN single point with independent-particle optics (18 atoms, 216 k-points, 108-point k-mesh for the optics, 217 bands, k·p interpolation between the k-points): 29 s on 16 vCPUs (AMD EPYC)."]}}